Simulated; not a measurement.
{"material": "amorphous Ti₀.₈Hf₀.₂O₂ on monolayer MoS₂", "family": "amorphous insulators on monolayer channels", "design": {"channel": "MoS2", "host": "Ti", "guest": "Hf", "share": 0.2, "nitrogen": 0}, "what": "one cell of amorphous Ti₀.₈Hf₀.₂O₂", "formula": "Hf7Ti28O70", "method": "Quenched from the melt with the learned potential PET-MAD, which also gave the vibrations, and relaxed with its cell in r²SCAN (our DFT code). The gap with vibrations is from one snapshot, so its difference from the gap at rest is noisy. A gap is at Γ. It passes over one filled level for every 20 anions, and up to as many empty ones that are spread over fewer than ten atoms. Our DFT code is version 0.2.0, and VASP is version 6.6.1, in our patched build r10. PET-MAD gives forces in two ways, as the gradient of its energy and by a quicker direct prediction, which needn't agree with it. This cell was quenched with the gradient, and the glasses in the method's own check against measurements with the direct forces. The optical permittivity is from r²SCAN in VASP.", "check_against_measurements": {"summary": "This method failed its check, against 20 barriers for holes by photoemission on MoS₂ and WS₂ of one or more layers. A change of insulator was 1.31 eV off (root mean square), where 0.5 was allowed and predicting no change gives 1.28. The values were 1.0 eV off, and the worst, one each of TiO₂ and ZnO, 2.5 eV. Three changes of channel on silica were 0.95 eV off, against 0.57. Six conduction edges by internal photoemission were from 0.4 eV too low to 1.4 eV too high. These figures are from before hydrogen was tethered to the anions in the melt. The channel's gap, which the barrier for electrons subtracts, is unchecked, as are the density, the permittivity and the bonds.", "properties": {}}, "caveats": ["By our own rule, a cell is partly crystallised if its cations' strongest Bragg peak is over half a perfect crystal's. Glassy ones have 0.15 to 0.4 of it, and some lie between.", "The hybrid's gaps of these glasses can miss those of real films by about 2 eV either way. Silica's is 9.9 eV against a measured 8.9 (Afanas'ev and Stesmans, 2000)."], "quench_ps": 13.8, "partly_crystallised": false, "density_g_cm3": 4.189, "optical_permittivity_zz": 4.34, "gap_ev": {"r2scan": 3.364, "hse06": 4.579, "dielectric_dependent_pbe0": 5.157, "dielectric_dependent_pbe0_with_vibrations": 4.671}, "cations": {"Hf": {"anions_around": 6.286, "median_bond_angstrom": 2.105}, "Ti": {"anions_around": 5.0, "median_bond_angstrom": 1.904}}, "largest_force_left_ev_angstrom": 0.025, "structure_from_learned_potential": {"lattice_angstrom": [[11.439, 0.0, 0.0], [0.0, 11.439, 0.0], [0.0, 0.0, 11.439]], "sites_fractional": [["O", 0.2692, 0.8593, 0.1967], ["O", 0.2926, 0.4438, 0.561], ["O", 0.3419, 0.5489, 0.8753], ["O", 0.5169, 0.9608, 0.9923], ["O", 0.9896, 0.244, 0.2403], ["O", 0.4713, 0.0432, 0.7945], ["Ti", 0.1763, 0.9971, 0.8003], ["Ti", 0.129, 0.5636, 0.2294], ["Ti", 0.6256, 0.0809, 0.7574], ["Ti", 0.3433, 0.1281, 0.3423], ["Ti", 0.7884, 0.3192, 0.5233], ["Hf", 0.1703, 0.5413, 0.9289], ["Ti", 0.6668, 0.8588, 0.2743], ["O", 0.2201, 0.6114, 0.0897], ["O", 0.999, 0.65, 0.2376], ["O", 0.2286, 0.6738, 0.3065], ["Ti", 0.2142, 0.0032, 0.1082], ["O", 0.4973, 0.8559, 0.5639], ["O", 0.7255, 0.3644, 0.9629], ["Ti", 0.9125, 0.845, 0.5046], ["O", 0.6095, 0.4853, 0.2361], ["O", 0.7405, 0.129, 0.8556], ["Ti", 0.6723, 0.4699, 0.0885], ["Hf", 0.1052, 0.3223, 0.3612], ["O", 0.338, 0.6441, 0.6495], ["O", 0.8702, 0.0636, 0.0436], ["O", 0.5013, 0.1754, 0.2798], ["O", 0.5104, 0.5011, 0.7282], ["O", 0.074, 0.2066, 0.4908], ["O", 0.9354, 0.2855, 0.9872], ["Ti", 0.6397, 0.9154, 0.5573], ["Ti", 0.7805, 0.7993, 0.7543], ["O", 0.6771, 0.7834, 0.1185], ["Ti", 0.028, 0.6371, 0.714], ["O", 0.7571, 0.8042, 0.562], ["O", 0.84, 0.8424, 0.3275], ["O", 0.6117, 0.7385, 0.3558], ["O", 0.5612, 0.2437, 0.7619], ["Ti", 0.329, 0.7253, 0.1293], ["O", 0.4236, 0.1164, 0.4768], ["O", 0.4767, 0.784, 0.7829], ["O", 0.0535, 0.9681, 0.8966], ["O", 0.9194, 0.9867, 0.5392], ["Ti", 0.7653, 0.7383, 0.0046], ["O", 0.2891, 0.8907, 0.7506], ["O", 0.1052, 0.0198, 0.6657], ["O", 0.1344, 0.3972, 0.189], ["Hf", 0.4962, 0.626, 0.8675], ["O", 0.853, 0.2042, 0.5958], ["O", 0.7477, 0.4093, 0.6593], ["Hf", 0.5881, 0.1495, 0.431], ["O", 0.0475, 0.238, 0.7319], ["O", 0.9013, 0.3802, 0.4155], ["Ti", 0.8478, 0.3063, 0.2805], ["O", 0.5641, 0.5468, 0.0029], ["O", 0.2607, 0.2583, 0.3443], ["O", 0.342, 0.3237, 0.7606], ["O", 0.274, 0.956, 0.9693], ["O", 0.2485, 0.1426, 0.8252], ["O", 0.1349, 0.145, 0.0815], ["Ti", 0.1752, 0.2974, 0.7982], ["O", 0.3401, 0.076, 0.172], ["O", 0.0564, 0.9246, 0.1483], ["O", 0.1051, 0.6243, 0.5811], ["O", 0.1154, 0.6788, 0.8396], ["O", 0.6069, 0.3093, 0.527], ["Ti", 0.7822, 0.1976, 0.9906], ["Ti", 0.9681, 0.8066, 0.238], ["Ti", 0.5982, 0.3747, 0.6745], ["Ti", 0.2122, 0.8515, 0.3639], ["O", 0.6738, 0.1758, 0.1008], ["O", 0.8412, 0.8531, 0.8924], ["Hf", 0.5172, 0.094, 0.117], ["Ti", 0.9497, 0.9387, 0.0094], ["O", 0.2345, 0.0042, 0.3682], ["Ti", 0.5315, 0.6031, 0.316], ["O", 0.7426, 0.2298, 0.3752], ["Ti", 0.0061, 0.1373, 0.6071], ["O", 0.1676, 0.4616, 0.7591], ["O", 0.6934, 0.6977, 0.843], ["O", 0.0232, 0.508, 0.0224], ["Hf", 0.2548, 0.6, 0.4794], ["O", 0.0514, 0.8317, 0.3913], ["O", 0.4253, 0.5715, 0.4208], ["Ti", 0.4126, 0.1929, 0.8374], ["O", 0.1668, 0.3454, 0.9509], ["O", 0.7892, 0.5791, 0.0302], ["O", 0.1371, 0.4934, 0.383], ["O", 0.2797, 0.7923, 0.4961], ["O", 0.9288, 0.5291, 0.7885], ["O", 0.4472, 0.2018, 0.9837], ["Ti", 0.3291, 0.4808, 0.7043], ["O", 0.5622, 0.953, 0.2143], ["O", 0.4476, 0.661, 0.1976], ["O", 0.8975, 0.7945, 0.088], ["Ti", 0.3721, 0.7998, 0.6455], ["Ti", 0.0729, 0.2867, 0.0803], ["Hf", 0.8848, 0.4565, 0.9382], ["O", 0.4014, 0.75, 0.9854], ["O", 0.9319, 0.7669, 0.6712], ["O", 0.6324, 0.082, 0.5982], ["O", 0.812, 0.4005, 0.1674], ["O", 0.6592, 0.9794, 0.4095], ["O", 0.6793, 0.9222, 0.7319], ["Ti", 0.4169, 0.8954, 0.8986]]}, "structure_after_r2scan": {"lattice_angstrom": [[11.756, -0.313, 0.144], [-0.313, 11.364, -0.173], [0.144, -0.173, 11.02]], "sites_fractional": [["O", 0.2592, 0.8657, 0.1968], ["O", 0.2552, 0.4301, 0.5324], ["O", 0.3248, 0.5436, 0.862], ["O", 0.5274, 0.9603, 0.9714], ["O", 0.0042, 0.2904, 0.2682], ["O", 0.4654, 0.0429, 0.7793], ["Ti", 0.177, 0.9885, 0.7799], ["Ti", 0.1262, 0.5568, 0.2141], ["Ti", 0.6255, 0.0804, 0.7588], ["Ti", 0.3627, 0.1283, 0.355], ["Ti", 0.7926, 0.3358, 0.5474], ["Hf", 0.1526, 0.537, 0.9152], ["Ti", 0.6329, 0.8652, 0.2613], ["O", 0.2165, 0.6199, 0.0725], ["O", 0.0052, 0.6527, 0.236], ["O", 0.231, 0.6749, 0.2951], ["Ti", 0.2135, 0.006, 0.1066], ["O", 0.5007, 0.8603, 0.5525], ["O", 0.7311, 0.3506, 0.9815], ["Ti", 0.9097, 0.8446, 0.4993], ["O", 0.5952, 0.4789, 0.2308], ["O", 0.7446, 0.1293, 0.8507], ["Ti", 0.6605, 0.4669, 0.0801], ["Hf", 0.1541, 0.3356, 0.3843], ["O", 0.3319, 0.632, 0.6369], ["O", 0.8738, 0.0545, 0.0435], ["O", 0.5157, 0.1682, 0.2776], ["O", 0.4985, 0.5031, 0.7165], ["O", 0.0821, 0.2124, 0.4923], ["O", 0.935, 0.2801, 0.0188], ["Ti", 0.6437, 0.9169, 0.5481], ["Ti", 0.7699, 0.8012, 0.7435], ["O", 0.6745, 0.8027, 0.105], ["Ti", 0.0194, 0.6423, 0.7206], ["O", 0.7504, 0.8036, 0.5598], ["O", 0.8485, 0.8305, 0.3387], ["O", 0.5998, 0.7381, 0.349], ["O", 0.5626, 0.2448, 0.7688], ["Ti", 0.3231, 0.7278, 0.1335], ["O", 0.4471, 0.1281, 0.4894], ["O", 0.4724, 0.7754, 0.7723], ["O", 0.0636, 0.9596, 0.8921], ["O", 0.9091, 0.9906, 0.542], ["Ti", 0.7637, 0.7406, 0.9957], ["O", 0.294, 0.8856, 0.7393], ["O", 0.1057, 0.0102, 0.6469], ["O", 0.1819, 0.393, 0.1962], ["Hf", 0.479, 0.6203, 0.866], ["O", 0.8693, 0.2219, 0.6028], ["O", 0.7439, 0.4214, 0.6909], ["Hf", 0.6067, 0.1586, 0.4267], ["O", 0.0467, 0.2125, 0.7478], ["O", 0.8782, 0.4331, 0.4498], ["Ti", 0.8653, 0.3522, 0.3033], ["O", 0.5578, 0.5273, 0.9841], ["O", 0.2969, 0.2624, 0.3538], ["O", 0.3421, 0.3173, 0.7433], ["O", 0.2828, 0.9569, 0.9674], ["O", 0.2505, 0.1349, 0.8176], ["O", 0.1354, 0.1477, 0.0962], ["Ti", 0.1756, 0.283, 0.7979], ["O", 0.3369, 0.0808, 0.1769], ["O", 0.0565, 0.9247, 0.1456], ["O", 0.0996, 0.6235, 0.5884], ["O", 0.1224, 0.6877, 0.8315], ["O", 0.6192, 0.3185, 0.5349], ["Ti", 0.7866, 0.1822, 0.0002], ["Ti", 0.9691, 0.8023, 0.2366], ["Ti", 0.5965, 0.3819, 0.6878], ["Ti", 0.2102, 0.8583, 0.3668], ["O", 0.6701, 0.1455, 0.0992], ["O", 0.8412, 0.8541, 0.8845], ["Hf", 0.5058, 0.0843, 0.1079], ["Ti", 0.9541, 0.9337, 0.0058], ["O", 0.248, 0.0081, 0.3901], ["Ti", 0.5168, 0.599, 0.3077], ["O", 0.7625, 0.2485, 0.3792], ["Ti", 0.0026, 0.1341, 0.6026], ["O", 0.1675, 0.4421, 0.7462], ["O", 0.6866, 0.6984, 0.8359], ["O", 0.0392, 0.493, 0.0676], ["Hf", 0.2415, 0.6038, 0.4704], ["O", 0.0538, 0.8371, 0.3967], ["O", 0.407, 0.568, 0.4124], ["Ti", 0.4115, 0.1887, 0.8279], ["O", 0.1604, 0.3444, 0.9504], ["O", 0.7776, 0.581, 0.0256], ["O", 0.115, 0.506, 0.3774], ["O", 0.2787, 0.7902, 0.4945], ["O", 0.9708, 0.5174, 0.8389], ["O", 0.4427, 0.1949, 0.9817], ["Ti", 0.3179, 0.4682, 0.6847], ["O", 0.5125, 0.9303, 0.2128], ["O", 0.4402, 0.6536, 0.1852], ["O", 0.8972, 0.7885, 0.0821], ["Ti", 0.3762, 0.7924, 0.6345], ["Ti", 0.0835, 0.2907, 0.1013], ["Hf", 0.8912, 0.4481, 0.9883], ["O", 0.3982, 0.7513, 0.9824], ["O", 0.9197, 0.7571, 0.667], ["O", 0.65, 0.0856, 0.5942], ["O", 0.8189, 0.43, 0.1785], ["O", 0.6616, 0.985, 0.3902], ["O", 0.6687, 0.9218, 0.7299], ["Ti", 0.4148, 0.8924, 0.8884]]}, "run_times": ["r²SCAN and HSE06 on the channel in our DFT code, 2 runs (3 to 12 atoms): 8 to 30 s each on 16 vCPUs (AMD EPYC, Intel Xeon).", "melt and quench of the film with PET-MAD, 16 runs (132 atoms): 1,575 to 3,360 s each on 4 vCPUs (AMD EPYC).", "relaxation of the sheet on the film with PET-MAD and D3, 16 runs (168 atoms): 433 to 799 s each on 4 vCPUs (AMD EPYC).", "r²SCAN+rVV10 relaxation of the stack in our DFT code, 16 runs (168 atoms): 80 to 182 s each on 16 vCPUs (AMD EPYC, Intel Xeon).", "melt, quench and vibrations of the glass with PET-MAD, on its energy's gradient, 6 runs (105 atoms): 3,963 to 4,126 s each on 4 vCPUs (AMD EPYC).", "r²SCAN relaxation of the glass in our DFT code, 6 runs (105 atoms): 159 to 551 s each on 16 vCPUs (AMD EPYC, Intel Xeon).", "levels of the glass in our DFT code, once with HSE06 and twice with dielectric-dependent PBE0, 6 runs (105 atoms): 315 to 553 s each on 16 vCPUs (AMD EPYC, Intel Xeon)."]}